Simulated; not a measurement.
{"material": "amorphous SiO₂/largely crystalline HfO₂ with an oxide layer of 75% Zr and 25% Ti", "family": "dipole layers between amorphous silica and largely crystalline hafnia", "design": {"dopant": "Zr", "codopant": "Ti", "share": 25}, "added_cations_1e14_per_cm2": {"Ti": 1.81, "Zr": 5.44}, "method": "Learned potentials made this structure. NEP89 quenched the two films, and PET-MAD relaxed them, and then, with every mass set to 25 u, melted the middle of the stack at 5000 K, held it at 3200 K for 4.5 ps, cooled it to 1400 K in 9 ps and then to 100 K, and relaxed it. r²SCAN at 500 eV (PAW, Γ point, dipole correction) then relaxed it for up to 12 steps, towards 0.12 eV/Å. Atoms tagged 0 stayed where the potentials put them, and those tagged 2 moved as one body. The undoped stacks' and crystalline oxides' values were calculated beforehand in the DFT code, with the same PAW files. A threshold shift is the vacuum step of a blank, which is the same stack with a layer of HfO₂, less this stack's.", "check_against_measurements": "This method missed its check: for six elements, differences between mean shifts were 0.32 V off, where 0.25 was allowed and predicting no change gives 0.44. That supports a large change's direction, and not its size. The other quantities are unchecked. Measured with Ti alone, in other stacks: about +0.25 V for 1 nm of its oxide (Maeng et al., Applied Physics Letters 96, 082905, 2010). No measured shift was compared for Zr.", "limits": "There is no silicon channel, gate metal or fixed charge, and the layer was put at the interface by hand. The potentials have no explicit long-range electrostatics. PET-MAD's energies favour large dipoles more than r²SCAN's do, so it probably exaggerates differences between layers. The slab's free faces can set its gap. The melt's height is fixed by an assumed volume for each oxide, which the added thickness mostly repeats.", "note": "This is one small glass. Its step scatters from glass to glass by 0.6 to 1.2 V, depending on the layer, so only the mean of many is a prediction. A state's shares are as the DFT code divides it among the atoms, and another division would give other shares.", "zero_of_the_shifts": "The blank only adds HfO₂ to HfO₂, which should shift nothing, yet its vacuum step lies 0.26 ± 0.05 V from that of the stack with no layer, for an unknown cause. So the zero of these shifts is unsure by about that much, and those from the blank were mostly more negative than the measured ones. This layer's mean shift is negative from the blank and positive from the stack with no layer, so the calculation doesn't show which way it moves a threshold.", "threshold_shift_of_all_cells_V": {"mean": -0.047, "standard_error": 0.061, "cells": 127, "mean_from_the_stack_with_no_layer": 0.218}, "r2SCAN": {"vacuum_step_hafnia_less_silica_eV": -2.046, "slab_gap_eV": 3.352, "highest_filled_state_shares": {"O": 0.96, "Si": 0.01, "Hf": 0.02, "Ti": 0.0, "Zr": 0.01}, "lowest_empty_state_shares": {"O": 0.2, "Si": 0.0, "Hf": 0.05, "Ti": 0.74, "Zr": 0.0}, "threshold_shift_V": 0.664, "largest_force_left_eV_per_angstrom": 0.093, "dopants": {"Ti": {"effective_coordination_number": 5.17, "oxygen_bond_angstrom": 1.92, "share_of_its_oxygens_on_Si": 0.0, "share_of_its_oxygens_on_Hf": 0.64}, "Zr": {"effective_coordination_number": 4.79, "oxygen_bond_angstrom": 2.052, "share_of_its_oxygens_on_Si": 0.52, "share_of_its_oxygens_on_Hf": 0.28}}, "Si_O_Si_bridges": 41, "oxygens_on_one_Si": 14, "O_O_bonds": 0}, "structure_from_the_learned_potentials": {"cell_angstrom": [10.5, 10.5, 29.0], "elements": "O O O O O O O O Si O Si O O O Si O Si O O Si O Si O O Si Si Si O O O Si O O O Si O Si O O O Si O O O O O O O O Si Si Si Si O Si O O O O Si O O Si O Si O Si O O O Si Si Hf O O Hf Hf O O O O Hf O O O O O Hf O Hf O O O O Hf O O Hf O Hf O Hf O O O O O O Hf O O O O Hf Hf Hf O Hf O O Hf O O O Hf O Hf O O O Hf Hf O O Hf O Hf O O O Hf O Hf O Ti O Zr Zr O O Zr O O O O O O O O O O O Zr O Zr Ti O Zr", "tags": "001010101101101100101000000111100101010101101000101000101111001110101011212122221212212111121121211212122211222212112122112122122122112111121211111111111111111111111111", "positions_angstrom": [[5.346, 7.885, 5.482], [6.791, 5.822, 5.883], [5.818, 0.303, 10.037], [0.037, 2.566, 6.698], [7.313, 6.304, 12.031], [3.437, 4.273, 8.117], [2.347, 6.173, 14.573], [1.665, 0.792, 5.73], [1.008, 0.137, 11.983], [7.039, 1.791, 13.888], [1.586, 2.216, 6.492], [7.11, 4.801, 9.789], [9.996, 8.102, 11.091], [2.336, 8.826, 7.229], [7.129, 10.153, 9.304], [2.188, 3.332, 10.293], [7.77, 0.373, 6.331], [4.191, 5.452, 5.859], [7.991, 3.814, 12.285], [1.474, 7.513, 7.705], [6.099, 2.361, 11.469], [8.383, 5.905, 6.152], [7.542, 0.557, 7.927], [5.347, 9.317, 7.679], [9.937, 8.491, 5.942], [5.214, 8.133, 8.793], [2.143, 9.734, 5.868], [10.095, 2.321, 14.6], [2.125, 7.574, 11.715], [4.129, 7.961, 9.963], [8.969, 9.329, 11.518], [5.153, 6.782, 7.878], [8.458, 3.424, 8.018], [9.8, 5.137, 14.761], [2.932, 2.97, 8.932], [3.686, 1.404, 11.603], [5.375, 6.476, 6.281], [4.508, 8.553, 12.49], [8.534, 5.994, 7.778], [1.35, 9.796, 10.638], [9.028, 3.075, 6.52], [5.621, 3.962, 13.47], [9.372, 5.075, 10.289], [8.937, 9.77, 6.032], [4.896, 6.622, 14.608], [9.098, 7.178, 5.406], [3.725, 9.862, 5.427], [1.899, 6.135, 6.925], [8.481, 10.182, 10.22], [8.52, 4.809, 8.888], [3.75, 7.5, 11.505], [2.922, 4.879, 6.686], [5.168, 9.394, 6.05], [10.449, 7.977, 7.397], [6.881, 0.497, 14.876], [0.84, 8.941, 5.163], [6.716, 8.536, 9.38], [1.081, 1.719, 11.816], [7.772, 8.909, 12.448], [10.17, 3.67, 15.436], [6.382, 10.398, 5.617], [2.355, 1.893, 7.879], [1.06, 8.171, 10.649], [4.387, 2.34, 9.341], [6.708, 2.969, 12.837], [8.192, 1.866, 5.823], [5.019, 1.588, 10.6], [2.261, 3.598, 5.895], [1.456, 7.38, 9.3], [8.988, 4.465, 5.668], [2.448, 2.561, 11.717], [7.916, 5.052, 11.213], [4.004, 2.418, 23.411], [6.185, 0.804, 16.298], [2.714, 4.171, 23.781], [2.693, 2.347, 16.233], [1.338, 4.17, 22.312], [0.216, 9.42, 22.015], [7.996, 5.913, 21.821], [7.99, 9.415, 21.82], [5.927, 9.874, 14.157], [4.0, 9.418, 23.412], [9.717, 6.876, 16.922], [5.469, 5.919, 22.014], [5.154, 7.668, 23.833], [6.849, 4.268, 20.26], [2.742, 9.418, 21.829], [5.536, 7.705, 18.454], [1.748, 2.349, 18.207], [3.102, 2.402, 19.715], [6.6, 4.425, 16.132], [7.96, 7.667, 23.773], [9.784, 1.935, 18.869], [4.149, 2.121, 17.685], [1.337, 7.671, 22.313], [1.164, 5.734, 18.503], [2.709, 0.668, 23.783], [3.077, 9.453, 19.706], [6.776, 7.668, 20.192], [4.006, 5.918, 23.409], [1.761, 7.399, 16.719], [6.589, 4.17, 22.306], [7.181, 0.66, 19.996], [10.401, 7.671, 23.837], [5.156, 4.169, 23.834], [2.712, 7.671, 23.785], [0.821, 0.756, 16.476], [6.537, 2.6, 18.316], [9.249, 9.418, 23.404], [2.746, 5.922, 21.828], [0.218, 2.42, 22.015], [5.465, 9.42, 22.016], [9.284, 3.878, 16.84], [9.25, 2.419, 23.405], [5.722, 0.626, 18.194], [0.472, 7.793, 18.332], [5.152, 0.669, 23.836], [5.169, 4.067, 17.374], [7.959, 0.671, 23.769], [10.399, 0.669, 23.833], [0.327, 3.862, 18.308], [4.267, 0.733, 19.879], [7.962, 4.172, 23.782], [9.272, 4.364, 19.504], [6.582, 0.67, 22.304], [7.992, 2.427, 21.821], [8.183, 9.259, 19.674], [0.221, 5.921, 22.02], [10.403, 4.168, 23.835], [1.646, 0.685, 20.128], [1.335, 0.67, 22.311], [9.25, 5.917, 23.407], [4.452, 9.405, 18.145], [1.632, 4.019, 20.222], [6.584, 7.67, 22.303], [3.833, 3.974, 15.864], [2.771, 5.841, 19.718], [1.722, 9.5, 18.259], [4.403, 6.324, 17.387], [2.744, 2.416, 21.83], [8.044, 5.915, 19.751], [5.466, 2.42, 22.016], [7.986, 2.625, 19.658], [4.022, 4.271, 19.244], [0.582, 0.579, 18.341], [1.816, 10.22, 13.31], [3.834, 10.027, 13.952], [8.061, 5.722, 16.147], [0.05, 8.685, 14.725], [3.543, 8.817, 15.416], [0.49, 6.901, 15.234], [7.073, 6.247, 18.012], [1.134, 3.765, 16.204], [9.328, 7.486, 19.661], [2.686, 3.576, 12.908], [8.4, 10.485, 15.148], [4.232, 6.036, 11.945], [9.786, 9.725, 18.545], [7.578, 7.099, 14.862], [4.074, 7.506, 19.828], [1.589, 7.707, 20.142], [9.932, 10.366, 12.424], [10.272, 0.191, 14.758], [3.465, 1.233, 14.869], [3.97, 4.964, 13.652], [3.499, 7.063, 15.788], [6.92, 9.288, 18.169], [6.504, 7.634, 13.3]]}, "structure_after_r2SCAN": {"cell_angstrom": [10.5, 10.5, 29.0], "elements": "O O O O O O O O Si O Si O O O Si O Si O O Si O Si O O Si Si Si O O O Si O O O Si O Si O O O Si O O O O O O O O Si Si Si Si O Si O O O O Si O O Si O Si O Si O O O Si Si Hf O O Hf Hf O O O O Hf O O O O O Hf O Hf O O O O Hf O O Hf O Hf O Hf O O O O O O Hf O O O O Hf Hf Hf O Hf O O Hf O O O Hf O Hf O O O Hf Hf O O Hf O Hf O O O Hf O Hf O Ti O Zr Zr O O Zr O O O O O O O O O O O Zr O Zr Ti O Zr", "tags": "001010101101101100101000000111100101010101101000101000101111001110101011212122221212212111121121211212122211222212112122112122122122112111121211111111111111111111111111", "positions_angstrom": [[5.346, 7.885, 5.482], [6.791, 5.822, 5.883], [5.846, 0.257, 10.028], [0.037, 2.566, 6.698], [7.458, 6.301, 12.057], [3.437, 4.273, 8.117], [2.612, 6.173, 14.478], [1.665, 0.792, 5.73], [1.172, 0.124, 11.907], [7.246, 1.71, 13.703], [1.586, 2.216, 6.492], [7.145, 4.823, 9.824], [10.102, 8.117, 11.019], [2.336, 8.826, 7.229], [7.163, 10.127, 9.287], [2.292, 3.374, 10.334], [7.77, 0.373, 6.331], [4.191, 5.452, 5.859], [8.144, 3.802, 12.233], [1.474, 7.513, 7.705], [6.265, 2.364, 11.309], [8.383, 5.905, 6.152], [7.542, 0.557, 7.927], [5.347, 9.317, 7.679], [9.937, 8.491, 5.942], [5.214, 8.133, 8.793], [2.143, 9.734, 5.868], [10.341, 2.313, 14.502], [2.205, 7.563, 11.726], [4.132, 7.978, 9.956], [9.097, 9.349, 11.45], [5.153, 6.782, 7.878], [8.458, 3.424, 8.018], [10.063, 5.139, 14.635], [2.932, 2.97, 8.932], [3.83, 1.441, 11.614], [5.375, 6.476, 6.281], [4.643, 8.48, 12.454], [8.534, 5.994, 7.778], [1.514, 9.772, 10.574], [9.028, 3.075, 6.52], [5.749, 3.845, 13.362], [9.434, 5.09, 10.24], [8.937, 9.77, 6.032], [5.139, 6.574, 14.492], [9.098, 7.178, 5.406], [3.725, 9.862, 5.427], [1.899, 6.135, 6.925], [8.544, 10.177, 10.167], [8.52, 4.809, 8.888], [3.828, 7.454, 11.483], [2.922, 4.879, 6.686], [5.168, 9.394, 6.05], [10.449, 7.977, 7.397], [7.132, 0.463, 14.739], [0.84, 8.941, 5.163], [6.736, 8.514, 9.363], [1.213, 1.704, 11.769], [7.93, 8.925, 12.406], [10.448, 3.672, 15.317], [6.382, 10.398, 5.617], [2.355, 1.893, 7.879], [1.173, 8.154, 10.623], [4.398, 2.306, 9.293], [6.869, 2.912, 12.703], [8.192, 1.866, 5.823], [5.106, 1.596, 10.532], [2.261, 3.598, 5.895], [1.52, 7.334, 9.29], [8.988, 4.465, 5.668], [2.57, 2.57, 11.734], [8.028, 5.064, 11.202], [4.439, 2.435, 23.263], [6.473, 0.826, 16.162], [3.15, 4.188, 23.633], [3.02, 2.384, 16.093], [1.774, 4.187, 22.163], [0.652, 9.437, 21.867], [8.431, 5.93, 21.673], [8.426, 9.432, 21.672], [6.137, 9.832, 14.082], [4.436, 9.435, 23.264], [10.047, 6.844, 16.826], [5.905, 5.936, 21.866], [5.59, 7.685, 23.684], [7.248, 4.281, 20.116], [3.178, 9.435, 21.681], [5.903, 7.716, 18.322], [2.112, 2.367, 18.062], [3.489, 2.423, 19.558], [6.92, 4.41, 15.954], [8.396, 7.684, 23.625], [10.164, 1.956, 18.737], [4.501, 2.137, 17.537], [1.773, 7.688, 22.165], [1.553, 5.744, 18.375], [3.145, 0.685, 23.635], [3.458, 9.472, 19.557], [7.17, 7.686, 20.042], [4.442, 5.935, 23.261], [2.056, 7.412, 16.584], [7.025, 4.187, 22.158], [7.583, 0.673, 19.859], [10.836, 7.688, 23.688], [5.592, 4.186, 23.686], [3.148, 7.688, 23.637], [1.144, 0.775, 16.347], [6.916, 2.601, 18.175], [9.684, 9.435, 23.256], [3.182, 5.939, 21.68], [0.654, 2.437, 21.867], [5.9, 9.437, 21.868], [9.6, 3.889, 16.739], [9.686, 2.436, 23.257], [6.093, 0.634, 18.065], [0.832, 7.806, 18.206], [5.588, 0.686, 23.688], [5.53, 4.053, 17.233], [8.394, 0.688, 23.621], [10.835, 0.686, 23.685], [0.696, 3.888, 18.16], [4.658, 0.756, 19.734], [8.397, 4.188, 23.634], [9.66, 4.387, 19.367], [7.018, 0.687, 22.156], [8.428, 2.444, 21.673], [8.562, 9.276, 19.52], [0.657, 5.938, 21.872], [10.839, 4.185, 23.687], [2.043, 0.706, 19.984], [1.771, 0.687, 22.163], [9.686, 5.934, 23.259], [4.823, 9.415, 18.012], [2.049, 4.036, 20.076], [7.02, 7.687, 22.155], [4.132, 4.016, 15.769], [3.181, 5.857, 19.557], [2.099, 9.518, 18.114], [4.704, 6.349, 17.292], [3.18, 2.433, 21.681], [8.427, 5.925, 19.606], [5.902, 2.437, 21.868], [8.376, 2.64, 19.506], [4.431, 4.281, 19.116], [0.962, 0.598, 18.201], [1.998, 10.241, 13.238], [4.044, 10.029, 13.839], [8.359, 5.73, 16.026], [0.305, 8.688, 14.652], [3.837, 8.813, 15.317], [0.769, 6.89, 15.112], [7.388, 6.207, 17.89], [1.43, 3.778, 16.054], [9.705, 7.501, 19.52], [2.777, 3.536, 12.977], [8.652, 10.469, 15.02], [4.286, 5.964, 11.842], [10.16, 9.742, 18.408], [7.785, 7.166, 14.861], [4.477, 7.527, 19.715], [1.994, 7.723, 19.988], [10.1, 10.353, 12.345], [10.535, 0.192, 14.663], [3.771, 1.238, 14.756], [4.156, 4.927, 13.564], [3.78, 7.065, 15.694], [7.296, 9.298, 18.024], [6.684, 7.669, 13.297]]}, "run_times": ["melt and quench of 2 cells with the learned potential PET-MAD, 64 runs (168 atoms): 2,771 to 4,837 s each on 4 vCPUs (AMD EPYC, Intel Xeon).", "r²SCAN relaxation, 128 runs (168 atoms): 106 to 725 s each on 16 vCPUs (AMD EPYC, Intel Xeon).", "HSE06 single point, 4 runs (168 atoms): 511 to 561 s each on 16 vCPUs (AMD EPYC)."]}